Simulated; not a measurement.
{"formula": "Bi2ZnB2O7", "space_group": "Pba2", "property": "relaxed structure and ground state", "method": {"name": "PBE+D3", "program": "dft", "in_general": "The crystal is relaxed with density functional theory in a plane-wave PAW code, using PBE+D3, with spin. That is PBE, a GGA functional, with the D3(BJ) correction for dispersion forces. DFT starts from a learned potential's guess (PET-MAD or PET-OMat) where that lies near the starting structure, and from the starting structure too where the guess goes far. A few collinear magnetic orders are tried wherever a moment survives, and the relaxation keeps the starting symmetry unless such an order lowers it. All this is at 0 K, for perfectly ordered crystals, without zero-point energy, spin–orbit coupling or a Hubbard U.", "caveats": ["Spin–orbit coupling, which is left out, may narrow this gap. In our tests on 266 insulators with bismuth, pooled over methods from PBE and r²SCAN to hybrids and G₀W₀, it took 0.45 eV off the gap in the median, and up to 1.7."]}, "values": {"volume_Å3_per_atom": 12.25, "density_g_per_cm3": 6.97, "formation_energy_eV_per_atom": -1.83, "band_gap_eV": 2.53, "least_direct_gap_eV": 2.69, "magnetic_order": "none"}, "structure": {"cell": {"a": 10.861, "b": 11, "c": 4.923}, "sites": [["Bi", "4c", 0.0138, 0.186, 0], ["Bi", "4c", 0.1788, 0.5294, -0.0031], ["Zn", "4c", 0.2413, 0.2577, 0.5104], ["B", "4c", 0.0138, 0.6276, 0.4533], ["B", "4c", 0.1159, 0.9782, 0.5003], ["O", "2a", 0, 0, 0.6246], ["O", "2b", 0, 0.5, 0.3609], ["O", "4c", 0.0195, 0.6401, 0.7493], ["O", "4c", 0.0881, 0.299, 0.3288], ["O", "4c", 0.1286, 0.6741, 0.3107], ["O", "4c", 0.1348, 0.0176, 0.2423], ["O", "4c", 0.1968, 0.9137, 0.6541], ["O", "4c", 0.1999, 0.1725, 0.8425]], "relaxed_in": "PBE+D3", "starting_structure": "a measured one from the Crystallography Open Database", "before_relaxation": {"space_group": "Pba2", "cell": {"a": 10.823, "b": 11.016, "c": 4.884}, "sites": [["Bi", "4c", 0.0155, 0.1881, 0], ["Bi", "4c", 0.1813, 0.5331, 0.002], ["Zn", "4c", 0.2403, 0.2593, 0.5101], ["B", "4c", 0.0143, 0.626, 0.4534], ["B", "4c", 0.1162, 0.9792, 0.4934], ["O", "2a", 0, 0, 0.6204], ["O", "2b", 0, 0.5, 0.3654], ["O", "4c", 0.0214, 0.6423, 0.7556], ["O", "4c", 0.0863, 0.3003, 0.3263], ["O", "4c", 0.1303, 0.672, 0.3135], ["O", "4c", 0.1362, 0.0229, 0.2442], ["O", "4c", 0.1957, 0.912, 0.6478], ["O", "4c", 0.1997, 0.1749, 0.8457]]}}, "measured": ["Measured at an unlisted temperature: a = 10.823 Å, b = 11.016 Å and c = 4.884 Å (Li et al., Crystal Growth & Design, 2009; COD 4509555). The relaxed volume is 1.0% larger. In the measured cell, the relaxed fractional coordinates put every atom within 0.07 Å of its measured place."], "notes_on_the_results": {"notes": ["Relaxed Bi₂ZnB₂O₇: space group Pba2, 48 atoms in the primitive cell, 12.25 Å³ per atom, 6.97 g/cm³", "Neighbours: Bi1 has 8 O at 2.17 to 3.06 Å [2 more O at 3.62 to 3.70 Å]. Bi2 has 6 O at 2.19 to 2.66 Å [2 more O at 3.10 to 3.17 Å]. Zn has 4 O (2 at 1.94, 1 at 1.95 and 1 at 1.97 Å) [ZnO₄ tetrahedron, angles 101 to 120°]. B1 has 4 O at 1.47 to 1.52 Å. B2 has 3 O (2 at 1.36 and 1 at 1.42 Å). O1 and O2 have 2 B at 1.42 to 1.48 Å (129 to 144° apart) and 2 Bi at 2.66 to 2.76 Å. O3 has 1 B at 1.47 Å and 2 Bi at 2.30 and 2.44 Å. O4 has 1 B at 1.50 Å, 1 Zn at 1.94 Å (B–O–Zn 125°) and 1 Bi at 2.19 Å. O5 has 1 B at 1.52 Å, 1 Zn at 1.95 Å (B–O–Zn 121°) and 2 Bi at 2.28 and 2.66 Å. O6 has 1 B at 1.36 Å and 3 Bi (1 at 2.36, 1 at 2.57 and 1 at 3.01 Å). O7 has 1 B at 1.36 Å, 1 Zn at 1.97 Å (B–O–Zn 118°) and 1 Bi at 2.51 Å. O8 has 1 Zn at 1.94 Å and 2 Bi at 2.17 and 2.19 Å. The shortest Bi–B distance is 3.04 Å, Bi–Zn 3.54 Å and Bi–Bi 3.76 Å.", "Formation energy: −1.830 eV per atom, from rhombohedral Bi (space group R-3m), hcp Zn (space group P6_3/mmc), α-rhombohedral B (space group R-3m) and O₂ molecules.", "Magnetism: no moments survive from a start with parallel spins.", "Band gap (PBE+D3): 2.53 eV, indirect, from a point near k = (0.17, 0, 0) to the zone-boundary point k = (0, 0, 0.5). The least direct gap is 2.69 eV, at the zone-boundary point k = (0, 0, 0.5). Spin–orbit coupling, which is left out, may narrow this gap. In our tests on 266 insulators with bismuth, pooled over methods from PBE and r²SCAN to hybrids and G₀W₀, it took 0.45 eV off the gap in the median, and up to 1.7. Here k is in the reciprocal axes of the conventional cell."]}, "run_times": {"this_calculation": ["The learned potential PET-MAD, first guess at the structure, which DFT may not use (48 atoms): 22 s on 4 vCPUs (AMD EPYC).", "PBE+D3 single point (48 atoms, 16 k-points, spin-polarised): 98 s on 4 vCPUs (AMD EPYC).", "PBE+D3 single point (48 atoms, 72 k-points): 27 s on 16 vCPUs (AMD EPYC).", "PBE+D3 relaxation (48 atoms, 16 k-points, 12 steps): 2.5 min on 16 vCPUs (Intel Xeon).", "PBE+D3 single point with band energies, 2 runs (48 atoms, 16 k-points): 33 s (bands at 17 k-points) and 63 s (bands at 54 k-points) on 16 vCPUs (AMD EPYC).", "PBE+D3 single point with band energies (48 atoms, 16 k-points, bands at 7 k-points): 50 s on 4 vCPUs (AMD EPYC).", "s-dftd3, D3 dispersion energies at several volumes (48 atoms): 1 s on 4 vCPUs (AMD EPYC).", "Together these used 85 vCPU-minutes."]}}